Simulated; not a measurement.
{"conductor": "Ru (hcp)", "grain_boundary": "asymmetric 64° boundary (8 -9 1 12)/(3 2 -5 -18)", "guest": "O", "series": ["One O atom in each repeat of the asymmetric 64° boundary (8 -9 1 12)/(3 2 -5 -18) of Ru (hcp)"], "method_of_the_energies": "Plane-wave PAW DFT in our DFT code, at 0 K, without vibrations or spin–orbit coupling. The periodic cell has 288 atoms, and two boundaries about 16 Å apart, which an inversion makes alike. r²SCAN relaxed its atoms (to 0.015 eV/Å, on a coarser mesh, and without the program's test for saddles) and its third vector. The energies are single points on a mesh of 16 k-points in the whole zone, in a single layer along the normal, with a Gaussian smearing of 0.15 eV extrapolated to none, and with the search for lower electronic states on. Those in PBEsol and RPBE are on r²SCAN's structures, scaled evenly to each method's own bulk volume. The plane waves fade out smoothly around 540 eV in r²SCAN, 510 eV in PBEsol and 510 eV in RPBE. The segregation energy is the cost of moving the guest to the boundary from the perfect crystal, so a negative one favours the boundary. In the perfect crystal the guest has the lowest of 3 forms that r²SCAN relaxed, in holes that a learned potential proposed or in an atom's place. That cell is fixed, and has 144 sites and 66 k-points. Any of the host's atoms that are gained or lost count at the bulk's energy. The clean boundary has the same cutoffs and k-points.", "method_of_the_resistance": "Landauer transmission at zero bias between two semi-infinite perfect crystals, from plane-wave PAW DFT in our DFT code, in r²SCAN, PBEsol and LAK (the meta-GGA of Lebeda, Aschebrock and Kümmel), all on one structure. The junction's potential comes from a slab of 420 atoms, with about 15 Å or more of each crystal, k-points that span 38 Å or more, a Gaussian smearing of 0.1 eV and no search for lower electronic states. Each crystal's potential comes from a bulk run of its own. The plane waves fade out smoothly around 540 eV in r²SCAN, 510 eV in PBEsol and 570 eV in LAK. The conductance per area, G, is averaged over the electrons' energies at 300 K, with the atoms at rest, and is summed over 42 inequivalent k-points in r²SCAN, on a fixed mesh of 10×8. With G₁ and G₂ the perfect crystals' ballistic conductances, the specific resistance is 1/G − (1/G₁ + 1/G₂)/2, a formula that takes the arriving electrons' directions to be randomised. 1 fΩ m² is 10⁻¹⁵ Ω m². The junction is one boundary of the periodic cell, cut midway to the next on each side, and not relaxed again. The program's second, refined self-consistent run was left out.", "structure_found_by": "The clean boundary is the lowest that r²SCAN relaxed after a search on learned potentials. The learned potential PET-MAD relaxed one O atom in each of 186 of the boundary's holes, which gave 159 unlike sites that lie within 4 Å of its plane and beside a disturbed atom. This series takes that potential's three lowest, and others spread evenly over its ranks. This one was number 1 from the lowest, and r²SCAN relaxed it, with no annealing. The guests repeat with the cell.", "tests": "For three lone O and C atoms at such boundaries in Ru and Cu, finer meshes at the boundary changed the segregation energy by at most 0.025 eV (2.5%). A finer sum over k-points, with 15 Å of each crystal in place of 11, changed the added resistance by at most 3% of itself. Thicker grains weren't tested with a guest. Without one, grains about 1.7 times as thick changed the resistance by 7% in MoSi2, by 4% in Cu and by under 2% in seven other conductors. On 15 ordered grain boundaries in 11 conductors, 25 Å of each crystal in the slab changed the resistance by at most 0.5%. As a second code, SIESTA with TBtrans repeated 21 of our smaller general boundaries and faults in PBEsol, on the same structures and by the same formula. Of those, 9 had guests, and all were drawn at random. Our DFT code's whole resistance differed from SIESTA's by a median 0.9%, and by at most 19%.", "lab_check": "We found no usable measurement of what a known amount of an impurity adds to a boundary's resistance. On elemental metals' clean boundaries this method missed its lab check, as in earlier studies, since real polycrystals resisted up to several times as much. These energies haven't been compared with measurements.", "geometry": {"chosen": "At random, from the boundaries with unlike planes on the two sides that fit a small periodic cell, are turned by over 15° and lie over 10° from a symmetric one. It stands for a general boundary, but isn't a draw from a real film's.", "lower grain": {"plane": "(8 -9 1 12)", "along_x": "[-2 -5 7 -3]"}, "upper grain": {"plane": "(3 2 -5 -18)", "along_x": "[-5 -2 7 -3]"}, "disorientation_deg": 64, "that_smallest_equivalent_rotation's_axis_from_the_boundary's_normal_deg": 71, "largest_strain_of_either_grain_in_the_plane_percent": 0.09, "r²SCAN_lattice_constants_A": [2.704, 2.704, 4.262]}, "guests_per_nm2": 0.8, "segregation_energy_eV": {"r²SCAN": -2.79, "PBEsol": -2.87, "RPBE": -2.61}, "resistance": {"r²SCAN": {"specific_resistance_fOhm_m2": 0.701, "conductance_per_fOhm_m2": 0.7811, "perfect_crystal's_ballistic_conductance_per_fOhm_m2": {"lower grain": 1.69, "upper grain": 1.76}, "percent_of_channels_reflected": {"lower grain": 53.8, "upper grain": 55.7}, "percent_that_must_reflect_for_want_of_a_channel_at_the_same_wavevector_of_this_cell": {"lower grain": 2.0, "upper grain": 6.0}, "change_in_the_resistance_on_every_other_k_point_percent": 0.1}, "PBEsol": {"specific_resistance_fOhm_m2": 0.701, "conductance_per_fOhm_m2": 0.7793, "perfect_crystal's_ballistic_conductance_per_fOhm_m2": {"lower grain": 1.68, "upper grain": 1.75}, "percent_of_channels_reflected": {"lower grain": 53.7, "upper grain": 55.5}, "percent_that_must_reflect_for_want_of_a_channel_at_the_same_wavevector_of_this_cell": {"lower grain": 2.0, "upper grain": 6.0}, "change_in_the_resistance_on_every_other_k_point_percent": 0.2}, "LAK": {"specific_resistance_fOhm_m2": 0.708, "conductance_per_fOhm_m2": 0.7779, "perfect_crystal's_ballistic_conductance_per_fOhm_m2": {"lower grain": 1.7, "upper grain": 1.77}, "percent_of_channels_reflected": {"lower grain": 54.1, "upper grain": 56.1}, "percent_that_must_reflect_for_want_of_a_channel_at_the_same_wavevector_of_this_cell": {"lower grain": 2.0, "upper grain": 6.0}, "change_in_the_resistance_on_every_other_k_point_percent": -0.1}}, "its_range_across_methods_as_percent_of_their_mean": 1.1, "resistivity_that_one_such_boundary_across_a_line_every_10_nm_would_add_uOhm_cm": {"r²SCAN": 7.01, "PBEsol": 7.01, "LAK": 7.08}, "the_clean_boundary": {"r²SCAN_energy_J_m2": 2.11, "specific_resistance_fOhm_m2": {"r²SCAN": 0.692, "PBEsol": 0.692, "LAK": 0.699}}, "added_resistance": {"fOhm_m2": {"r²SCAN": 0.009, "PBEsol": 0.009, "LAK": 0.01}, "as_percent_of_the_clean": {"r²SCAN": 1.3, "PBEsol": 1.3, "LAK": 1.4}, "agreement": "It's within our margin of 1.5% in every method.", "fOhm_m2_on_every_other_k_point": {"r²SCAN": 0.008, "PBEsol": 0.008, "LAK": 0.009}}, "the_boundary": {"about": "In r²SCAN, against the perfect crystal with as many atoms. An atom is disturbed if its dozen or so nearest neighbours lie, as a root mean square, over 0.26 Å from their places on either side. Those counts, the distances and the holes are of the host's atoms alone. A guest's neighbours reach to 1.25 times its shortest bond to another element, allowing for the atoms' sizes.", "guests": [{"height_over_the_boundary's_plane_A": 1.2, "neighbours_A": [["Ru", 1.96], ["Ru", 2.02], ["Ru", 2.05], ["Ru", 2.14]], "Voronoi_volume_A3": 11.7, "Bader_charge_e": -0.96}], "the_guest_in_the_bulk": {"sort": "an added atom", "neighbours_A": [["Ru", 1.88], ["Ru", 1.91], ["Ru", 1.91], ["Ru", 1.91]], "Voronoi_volume_A3": 9.9, "Bader_charge_e": -0.98}, "farthest_that_a_host_atom_moved_A": 0.42, "with_the_guests": {"repeat's_area_A2": 124.5, "excess_volume_A3_per_A2": 0.32, "disturbed_atoms_per_nm2": 32.9, "thickness_of_their_layer_A": 5.4, "change_in_pairs_within_3.24_A_per_nm2": {"Ru–Ru": -17.7}, "shortest_distances_A": {"Ru–Ru": {"here": 2.32, "in_the_bulk": 2.64}}, "roomiest_hole's_distance_to_its_atoms_A": {"here": 2.22, "in_the_bulk": 1.89}}, "clean": {"repeat's_area_A2": 124.5, "excess_volume_A3_per_A2": 0.28, "disturbed_atoms_per_nm2": 32.9, "thickness_of_their_layer_A": 5.3, "change_in_pairs_within_3.24_A_per_nm2": {"Ru–Ru": -15.3}, "shortest_distances_A": {"Ru–Ru": {"here": 2.32, "in_the_bulk": 2.64}}, "roomiest_hole's_distance_to_its_atoms_A": {"here": 2.22, "in_the_bulk": 1.89}}}, "structure": {"repeat_in_the_plane_A": [[10.6408, 0.0, 0.0], [1.3638, 11.6981, 0.0]], "lower_crystal": {"fills_the_heights_below_A": 0.0, "vectors_A": [[-10.6408, 0.0, 0.0], [-1.3638, -11.6981, 0.0], [2.4041, -1.2175, 0.2169]], "atoms_A": [["Ru", 1.792, 7.584, -2.567], ["Ru", 1.282, 7.027, -0.036]]}, "atoms_between_A": [["Ru", 10.723, 4.665, 0.041], ["Ru", 3.677, 5.821, 0.177], ["Ru", 2.486, 3.45, 0.225], ["Ru", 6.099, 4.587, 0.38], ["Ru", 4.89, 2.227, 0.465], ["Ru", 8.492, 3.367, 0.626], ["Ru", 7.294, 1.016, 0.697], ["Ru", 10.874, 2.148, 0.824], ["Ru", 11.052, 11.494, 0.892], ["Ru", 2.668, 0.935, 1.058], ["Ru", 2.845, 10.295, 1.147], ["Ru", 6.42, 11.423, 1.272], ["Ru", 5.229, 9.062, 1.343], ["Ru", 8.84, 10.204, 1.48], ["Ru", 7.624, 7.861, 1.581], ["Ru", 11.244, 9.003, 1.689], ["Ru", 10.035, 6.621, 1.77], ["Ru", 3.013, 7.772, 1.891], ["Ru", 1.802, 5.429, 1.988], ["Ru", 4.218, 4.187, 2.115], ["Ru", 5.402, 6.551, 2.147], ["Ru", 7.783, 5.329, 2.335], ["Ru", 6.605, 2.96, 2.435], ["Ru", 10.221, 4.102, 2.57], ["Ru", 9.02, 1.736, 2.65], ["Ru", 1.953, 2.912, 2.755], ["Ru", 0.767, 0.557, 2.821], ["Ru", 4.43, 1.658, 3.035], ["Ru", 4.558, 11.031, 3.117], ["Ru", 6.948, 9.813, 3.313], ["Ru", 6.772, 0.468, 3.315], ["Ru", 10.552, 10.889, 3.435], ["Ru", 9.344, 8.581, 3.488], ["Ru", 1.149, 7.41, 3.665], ["Ru", 2.326, 9.729, 3.761], ["Ru", 4.701, 8.515, 3.871], ["Ru", 3.507, 6.188, 3.973], ["Ru", 7.137, 7.25, 4.116], ["Ru", 5.946, 4.915, 4.175], ["Ru", 9.496, 6.134, 4.256], ["Ru", 8.329, 3.724, 4.324], ["Ru", 3.648, 3.725, 4.506], ["Ru", 1.333, 4.857, 4.551], ["Ru", 10.749, 2.558, 4.683], ["Ru", 2.479, 1.265, 4.684], ["Ru", 6.13, 2.403, 5.021], ["Ru", 8.551, 1.071, 5.128], ["Ru", 4.861, 0.116, 5.256], ["Ru", 8.656, 10.505, 5.302], ["Ru", 0.265, 0.071, 5.345], ["Ru", 11.057, 9.423, 5.595], ["Ru", 4.008, 10.428, 5.696], ["Ru", 6.378, 9.198, 5.709], ["Ru", 2.876, 8.05, 5.771], ["Ru", 5.246, 6.849, 5.856], ["Ru", 8.949, 8.015, 6.015], ["Ru", 11.231, 6.94, 6.038], ["Ru", 9.994, 4.578, 6.148], ["Ru", 7.363, 5.202, 6.343], ["Ru", 3.926, 2.578, 6.521], ["Ru", 3.134, 5.344, 6.537], ["Ru", 8.396, 2.785, 6.786], ["Ru", 1.431, 3.32, 7.065], ["Ru", 2.121, 0.791, 7.087], ["Ru", 6.777, 0.527, 7.159], ["Ru", 1.812, 10.475, 7.528], ["Ru", 7.096, 7.493, 7.532], ["Ru", 6.117, 3.104, 7.638], ["Ru", 6.428, 10.285, 7.864], ["Ru", 10.395, 1.25, 7.864], ["O", 2.98, 7.848, 7.901], ["Ru", 0.827, 5.721, 7.999], ["Ru", 5.425, 5.597, 8.096], ["Ru", 10.624, 8.499, 8.119], ["Ru", 4.461, 0.994, 8.337], ["Ru", 4.838, 8.255, 8.391], ["Ru", 10.055, 10.985, 8.544], ["Ru", 9.779, 3.879, 8.568], ["Ru", 3.639, 3.692, 8.741], ["Ru", 9.069, 6.408, 8.777], ["Ru", 4.059, 10.755, 8.884], ["Ru", 7.957, 1.901, 9.113], ["Ru", 3.046, 6.201, 9.122], ["Ru", 8.36, 9.033, 9.24], ["Ru", 1.935, 1.713, 9.389], ["Ru", 7.341, 4.48, 9.489], ["Ru", 2.293, 8.819, 9.538], ["Ru", 7.684, 11.601, 9.703], ["Ru", 1.349, 4.174, 9.901], ["Ru", 1.601, 11.384, 9.947], ["Ru", 6.571, 7.043, 9.95], ["Ru", 5.567, 2.498, 10.152], ["Ru", 11.219, 6.838, 10.236], ["Ru", 5.919, 9.619, 10.343], ["Ru", 10.214, 2.217, 10.467], ["Ru", 10.56, 9.394, 10.599], ["Ru", 4.881, 5.06, 10.602], ["Ru", 3.849, 0.496, 10.797], ["Ru", 9.514, 4.85, 10.892], ["Ru", 4.216, 7.655, 11.026], ["Ru", 8.506, 0.248, 11.061], ["Ru", 8.825, 7.407, 11.251], ["Ru", 3.203, 3.065, 11.262], ["Ru", 3.486, 10.217, 11.393], ["Ru", 7.794, 2.855, 11.528], ["Ru", 2.487, 5.672, 11.663], ["Ru", 8.136, 9.972, 11.71], ["Ru", 1.46, 1.079, 11.894], ["Ru", 7.125, 5.413, 11.964], ["Ru", 1.791, 8.249, 12.07], ["Ru", 6.089, 0.858, 12.157], ["Ru", 0.755, 3.665, 12.345], ["Ru", 6.43, 8.01, 12.399], ["Ru", 11.755, 10.805, 12.523], ["Ru", 5.408, 3.441, 12.617], ["Ru", 10.715, 6.257, 12.746], ["Ru", 5.738, 10.575, 12.815], ["Ru", 9.687, 1.681, 12.966], ["Ru", 4.712, 6.026, 13.045], ["Ru", 10.034, 8.825, 13.17], ["Ru", 3.692, 1.448, 13.265], ["Ru", 9.008, 4.263, 13.408], ["Ru", 4.025, 8.595, 13.477], ["Ru", 9.333, 11.394, 13.595], ["Ru", 3.001, 4.04, 13.701], ["Ru", 8.315, 6.846, 13.822], ["Ru", 3.338, 11.163, 13.906], ["Ru", 7.288, 2.271, 14.054], ["Ru", 2.313, 6.617, 14.136], ["Ru", 7.631, 9.419, 14.258], ["Ru", 1.285, 2.044, 14.347], ["Ru", 6.599, 4.863, 14.493], ["Ru", 1.615, 9.187, 14.542], ["Ru", 5.58, 0.29, 14.701], ["Ru", 0.594, 4.635, 14.779], ["Ru", 5.911, 7.436, 14.924], ["Ru", 10.204, 0.058, 14.979], ["Ru", 4.882, 2.873, 15.136], ["Ru", 10.542, 7.209, 15.199], ["Ru", 5.219, 10.01, 15.351], ["Ru", 9.519, 2.642, 15.421], ["Ru", 4.19, 5.453, 15.572], ["Ru", 9.856, 9.772, 15.635], ["Ru", 3.164, 0.884, 15.783]], "upper_crystal": {"fills_the_heights_above_A": 15.818, "vectors_A": [[-10.6408, 0.0, 0.0], [-1.3638, -11.6981, 0.0], [-1.0267, -4.5604, 0.2167]], "atoms_A": [["Ru", 3.166, 0.89, 15.782], ["Ru", 1.97, -0.53, 13.904]]}}, "run_times": ["relaxations of the guest in the boundary's holes, on the learned potential PET-MAD (288 atoms): 1,490 s on 32 vCPUs (AMD EPYC).", "r²SCAN relaxation of the boundary with its guest, in our DFT code (288 atoms): 26 s on one H200.", "r²SCAN single points of the grains' perfect crystals, in our DFT code, 2 runs (2 atoms): 10 to 17 s each on one H200.", "r²SCAN relaxation of the clean boundary, in our DFT code (286 atoms): 11 s on one H200.", "relaxations of the guest in the perfect crystal's holes, on the learned potential PET-MAD (145 atoms): 95 s on 16 vCPUs (Intel Xeon).", "r²SCAN relaxation of the guest in the perfect crystal, in our DFT code, 3 runs (144 to 145 atoms): 184 to 344 s each on 16 vCPUs (AMD EPYC).", "r²SCAN single point of the perfect supercell, in our DFT code (144 atoms): 56 s on 16 vCPUs (AMD EPYC).", "r²SCAN single point of the guest in the perfect crystal, in our DFT code (145 atoms): 90 s on one H200.", "r²SCAN single point of the perfect supercell, in our DFT code (144 atoms): 72 s on one H200.", "PBEsol relaxation of the bulk, in our DFT code (2 atoms): 8 s on 16 vCPUs (AMD EPYC).", "PBEsol single point of the guest in the perfect crystal, in our DFT code (145 atoms): 56 s on one H200.", "PBEsol single point of the perfect supercell, in our DFT code (144 atoms): 40 s on one H200.", "RPBE relaxation of the bulk, in our DFT code (2 atoms): 9 s on 16 vCPUs (AMD EPYC).", "RPBE single point of the guest in the perfect crystal, in our DFT code (145 atoms): 57 s on one H200.", "RPBE single point of the perfect supercell, in our DFT code (144 atoms): 44 s on one H200.", "r²SCAN single point of the bicrystal with its guests, in our DFT code (288 atoms): 129 s on one H200.", "PBEsol single point of the bicrystal with its guests, in our DFT code (288 atoms): 68 s on one H200.", "PBEsol single points of the grains' perfect crystals, in our DFT code (2 atoms): 16 s on one H200.", "RPBE single point of the bicrystal with its guests, in our DFT code (288 atoms): 69 s on one H200.", "RPBE single points of the grains' perfect crystals, in our DFT code (2 atoms): 11 s on one H200.", "r²SCAN single point of the bicrystal, in our DFT code (286 atoms): 116 s on one H200.", "PBEsol single point of the bicrystal, in our DFT code (286 atoms): 81 s on one H200.", "RPBE single point of the bicrystal, in our DFT code (286 atoms): 64 s on one H200.", "r²SCAN transmission in our DFT code, 2 runs (419 to 420 atoms): 433 to 437 s each on one H200.", "PBEsol transmission in our DFT code, 2 runs (419 to 420 atoms): 388 to 401 s each on one H200.", "LAK transmission in our DFT code, 2 runs (419 to 420 atoms): 484 to 487 s each on one H200.", "r²SCAN relaxation of the boundary with its guests taken out again, in our DFT code (286 atoms): 22 s on one H200."]}